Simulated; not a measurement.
{"formula": "CoNi8", "space_group": "I4/mmm", "property": "surface energy and work function", "of": {"face": "(1 0 0)", "termination": "half a plane of CoNi2, with 3 Ni at 1.22 Å beneath it as cut"}, "method": {"name": "r²SCAN on a slab", "program": "dft", "known_error": "In our r²SCAN tests on four faces of Fe and Ni, work functions were 0.25 to 1.0 eV too low, and Fe's mean surface energy matched measurement; other magnets' are untested."}, "notes": ["The slab was started in the crystal's magnetic order, and no other was tried at the face.", "The surface stress is rough: in our test on one face of a metal, it went from 0.8 to 1.9 N/m with the mesh and the thickness.", "The moments are sizes, for each element's outermost atoms, however deep those lie. Each is within a sphere whose radius is about 0.4 of its atom's shortest bond, so a change in that bond at the face changes the value by that alone.", "The cut leaves half of one plane on each side, and a face that ends in a whole plane can have very different values.", "The cut breaks 50.6 Ni–Ni (2.43 to 2.47 Å) and 19.5 Co–Ni (2.45 Å) bonds per nm², for the two new faces together.", "The slab is bare and stoichiometric. A learned potential (PET-OMat) chose its cut and starting positions, from which r²SCAN relaxed it. A reconstruction may have been missed, and no other thickness was tried.", "The remaining notes are on the crystal's structure and ground state.", "r²SCAN can give a metal moments that are too large, or that the real one lacks, and can choose the wrong order."], "values": {"surface_energy_J_per_m2": 2.63, "work_function_eV": 4.48, "tensile_surface_stress_averaged_over_directions_N_per_m": 2.1, "outer_atoms_move_out_from_slab_middle_A": {"Co": -0.14, "Ni": -0.15}, "moment_within_spheres_of_topmost_atoms_μB": {"Co": 2.07, "Ni": 0.84}, "their_moment_within_spheres_in_the_crystal_μB": {"Co": 2.08, "Ni": 0.82}}, "structure": {"cell": {"a": 7.366, "c": 3.49}, "sites": [["Co", "2a", 0, 0, 0], ["Ni", "8h", 0.3349, 0.3349, 0], ["Ni", "8i", 0.3323, 0, 0]], "relaxed_in": "r²SCAN", "starting_structure": "a calculated one from the Alexandria database", "slab": {"atoms": 54, "thickness_A": 11.0, "surface_cell": {"a": 6.98, "b": 7.37, "gamma": 90.0}}}, "ground_state": {"method": "r²SCAN", "program": "dft", "energy_above_hull_meV_per_atom": 0, "magnetic_order": "ferromagnetic"}, "notes_on_the_results": {"notes": ["Another cut of this face gives 2.55 J/m²."]}, "run_times": {"this_property": ["The learned potential PET-OMat, first guess at the structure, which DFT may not use (9 atoms): 9 s on 4 vCPUs (AMD EPYC).", "The learned potential PET-OMat, screening and relaxations of candidate slabs, 3 runs (at most 96 atoms): from 38 s (1 face) to 97 s (13 faces) on 16 vCPUs (AMD EPYC), summing to 3.0 min.", "r²SCAN relaxation in a fixed cell, 4 runs (spin-polarised, cell with vacuum): from 41 s (27 atoms, 55 k-points, 4 steps) to 5.0 min (54 atoms, 30 k-points, 9 steps) on 16 vCPUs (AMD EPYC), summing to 8.6 min.", "r²SCAN single point, 8 runs (spin-polarised): from 48 s (9 atoms, 2,112 k-points) to 4.6 min (54 atoms, 64 k-points, cell with vacuum) on 16 vCPUs (AMD EPYC), summing to 16 min.", "Together these used 7.4 vCPU-hours.", "These runs were for 4 cuts of its faces together."]}}